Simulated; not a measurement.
{"formula": "LaIrSi", "space_group": "P6_3/mmc", "property": "Bader charges", "method": {"name": "r²SCAN, with Bader's analysis of the density", "program": "our DFT code", "known_error": "In our tests on over 100 crystals, our DFT code's and VASP's mean charges of an element differed by 0.01 e in the median, and by about 0.3 e at most, in perchlorates, where our DFT code's match a calculation with all the electrons."}, "notes": ["A Bader charge is not an oxidation state: in a salt it's usually smaller, and in an alloy it also counts how the atoms share the space.", "Our own script averages the atoms' charges, and gives any maximum of the density on a bond between two like atoms of a non-metal or metalloid to those atoms.", "Electrons between the atoms, as in an electride, count as an atom's unless the density has a maximum there.", "The values leave out spin–orbit coupling."], "caution": "The crystal's structure or ground state is in some doubt; see the notes after the results.", "structure": {"cell": {"a": 4.129, "c": 8.893}, "sites": [["La", "2a", 0, 0, 0], ["Ir", "2c", "1/3", "2/3", 0.25], ["Si", "2d", "1/3", "2/3", 0.75]], "relaxed_in": "r²SCAN", "starting_structure": "a calculated one from the Alexandria database"}, "values": {"mean_charges_e": {"La": 1.59, "Ir": -2.06, "Si": 0.47}, "mean_basin_volumes_Å3": {"La": 21.4, "Ir": 28.4, "Si": 15.8}}, "ground_state": {"method": "r²SCAN", "program": "our DFT code", "energy_above_hull_meV_per_atom": 83, "magnetic_order": "none"}, "notes_on_the_results": {"notes": ["The remaining notes are on the crystal's structure and ground state.", "The crystal lies 83 meV per atom above another structure of this formula, a measured one (COD 2107015) in space group P2_13."]}, "run_times": {"this_property": ["Our DFT code, r²SCAN single point with Bader charges (6 atoms, 864 k-points): 20 s on 4 vCPUs (Intel Xeon)."]}}